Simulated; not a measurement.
{"formula": "Sr2FeWO6", "space_group": "P-1", "property": "altermagnetism and spin splitting", "method": {"name": "r²SCAN+U (U = 2.5 eV on Fe and 3 eV on W)", "program": "dft", "known_error": "Its classing of a given order agreed with a second analysis for all 137 antiferromagnets in our tests, so it is as sure as the calculated order and structure."}, "notes": ["The values leave out spin–orbit coupling.", "The remaining notes are on the crystal's structure and ground state.", "In our tests on oxides, the gap in r²SCAN with a U missed measured ones by 0.5 eV on average, and was about as often too wide as too narrow.", "r²SCAN+U can choose the wrong magnetic order, or give one to a crystal that really has none."], "caution": "The crystal's structure or ground state is in some doubt; see the notes after the results.", "structure": {"cell": {"a": 5.578, "b": 5.693, "c": 9.709, "alpha": 89.21, "beta": 73.24, "gamma": 60.29}, "sites": [["Sr", "2i", 0.2516, 0.3795, 0.1265], ["Sr", "2i", 0.2516, 0.8745, 0.6219], ["Fe", "1a", 0, 0, 0], ["Fe", "1g", 0, 0.5, 0.5], ["W", "2i", 0.495, 0.2479, 0.7515], ["O", "2i", 0.211, 0.1439, 0.8463], ["O", "2i", 0.2294, 0.6526, 0.3475], ["O", "2i", 0.2659, 0.5912, 0.8802], ["O", "2i", 0.287, 0.0929, 0.3793], ["O", "2i", 0.2732, 0.4173, 0.6194], ["O", "2i", 0.299, 0.9139, 0.1165]], "relaxed_in": "r²SCAN+U (U = 2.5 eV on Fe and 3 eV on W)", "starting_structure": "a calculated one from the Materials Project"}, "values": {"is_altermagnet": false, "largest_spin_moment_within_a_sphere_μB": 3.45}, "measured": ["Measured on Sr2FeWO6 (P21/c): ordered moment 3.86 μB (for Fe, 10 K, neutron powder diffraction)."], "ground_state": {"method": "r²SCAN+U", "program": "dft", "energy_above_hull_meV_per_atom": 0, "magnetic_order": "antiferromagnetic"}, "notes_on_the_results": {"notes": ["In the calculated order, spins are opposed in all of the Fe1–Fe2 pairs at 5.59 Å and in none at 5.64 Å. An element's sites are numbered as they come in the structure. The real crystal's pattern can be another.", "It isn't an altermagnet, since a translation takes one spin's atoms to the other's, which makes the two spins' bands the same at every k-point. None of the orders that were searched is one.", "The remaining notes are on the crystal's structure and ground state.", "The lowest calculated mixture of competing phases rests on the fitted energy of Fe, with which that metal's compounds are usually off by 0.1 eV for each of its atoms, and seldom by over 0.3. Alloys and other metal-rich compounds of Fe are left out in r²SCAN+U, and one of them might lower the mixture."]}}